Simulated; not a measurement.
{"formula": "Y2CuZn7", "space_group": "P-4m2", "property": "Bader charges", "method": {"name": "r²SCAN, with Bader's analysis of the density", "program": "our DFT code", "known_error": "In our tests on over 100 crystals, our DFT code's and VASP's mean charges of an element differed by 0.01 e in the median, and by about 0.3 e at most, in perchlorates, where our DFT code's match a calculation with all the electrons."}, "notes": ["Sites are numbered by element in the order of the structure's list, and are given only where an element's atoms differ by 0.05 e or more.", "A Bader charge is not an oxidation state: in a salt it's usually smaller, and in an alloy it also counts how the atoms share the space.", "Our own script averages the atoms' charges, and gives any maximum of the density on a bond between two like atoms of a non-metal or metalloid to those atoms.", "Electrons between the atoms, as in an electride, count as an atom's unless the density has a maximum there."], "values": {"mean_charges_e": {"Y": 1.72, "Cu": -0.49, "Zn": -0.42}, "charges_of_unlike_sites_e": {"Zn1": -0.27, "Zn2": -0.28, "Zn3": -0.29, "Zn4": -0.56, "Zn5": -0.49}, "mean_basin_volumes_Å3": {"Y": 16.5, "Cu": 17.0, "Zn": 17.8}}, "structure": {"cell": {"a": 4.109, "c": 10.328}, "sites": [["Y", "2g", 0, 0.5, 0.2461], ["Cu", "1a", 0, 0, 0], ["Zn", "1b", 0.5, 0.5, 0], ["Zn", "1c", 0.5, 0.5, 0.5], ["Zn", "1d", 0, 0, 0.5], ["Zn", "2g", 0, 0.5, 0.6369], ["Zn", "2g", 0, 0.5, 0.8704]], "relaxed_in": "r²SCAN", "starting_structure": "a calculated one from the Alexandria database"}, "ground_state": {"method": "r²SCAN", "program": "our DFT code", "energy_above_hull_meV_per_atom": 42, "magnetic_order": "none"}, "run_times": {"this_property": ["Our DFT code, r²SCAN single point with Bader charges (10 atoms, 486 k-points): 47 s on 4 vCPUs (AMD EPYC)."]}}